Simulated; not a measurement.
{"material": "amorphous Ge₃₉S₆₁", "family": "infrared chalcogenide glasses", "design": {"base": "Ge", "second": "S", "second_percent": 61, "third": null, "third_percent": 0, "fourth": null, "fourth_percent": 0}, "nominal_atomic_percent": {"Ge": 39.0, "S": 61.0}, "method": "One cell of this glass, which learned potentials quenched from the melt and DFT then relaxed. One cell's values scatter about the glass's. The melts were cooled under a load, which was chosen to bring six trial glasses near their measured densities. So fast a quench leaves more disorder than a real glass has, and the composition may really crystallise or unmix. VASP then calculated the cells in r²SCAN+rVV10 at one k-point, without spin. A cell counts as relaxed if no force is over 0.15 eV/Å. A learned potential proposes how the ions follow a strain or a field, and directions in which it slides are pinned. That can leave one cell's modulus a fifth too high. The moduli are Voigt's averages, an upper bound. Neighbours are counted within 0.4 Å of the sum of their covalent radii but not across four-membered rings, and their means are over the atoms. The mean bond length averages each kind of bond's median. The formation energy is from the elements' crystals and molecules, whose runs had their own cutoff and k-meshes, with no correction. The electrons' responses are plain r²SCAN's. The spectrum is of independent electrons on a finer mesh, with the empty bands raised by HSE06's shift. Tauc's line is fitted where α is 100,000 to 400,000 per cm. The index is at 1550 nm, from that spectrum alone. The index leaves out the defects' absorption, below the Tauc gap or under 0.25 eV in r²SCAN. A nearly gapless cell's index can be a fifth from the others'.", "check_against_measurements": {"summary": "Against measurements on chalcogenide films and glasses, this method's mean error, and its root-mean-square error in a change, were: density 3% low and 4% (32 cases, and 1 with no value); Young's modulus 14% low and 20% (32 cases); index 7% high and 11% (18 cases); dielectric constant κ 4% high and 24% (8 cases, and 2 with no value); Tauc gap 22% low and 29% (27 cases). Over amorphous materials of all sorts, they were 1% high and 2% for 50 bond lengths, and 1% high and 13% for 53 coordination numbers. Between like materials the Tauc gap did no better than predicting no change. There were too few cases to judge dielectric constant κ. No formation energy or thermal conductivity was compared.", "properties": {"density": {"bar": "met", "least_change_taken_as_resolved": "10%"}, "Young's modulus": {"bar": "missed, with an error in a change of 20%, against a bar of 13% and 44% for predicting no change", "least_change_taken_as_resolved": "22%"}, "refractive index": {"bar": "missed, with an error in a change of 11%, against a bar of 3.5% and 22% for predicting no change", "least_change_taken_as_resolved": "13%"}, "mean bond length": {"bar": "missed, with an error in a change of 2.7% among films, against a bar of 2% and 22% for predicting no change", "least_change_taken_as_resolved": "4%"}, "mean coordination number": {"bar": "missed, with an error in a change of 13% (15% among films), against a bar of 10% and 69% for predicting no change", "least_change_taken_as_resolved": "17%"}}, "failed": {"Tauc gap, between like materials": "an error in a change of 29%, against a bar of 9% and 24% for predicting no change"}}, "atoms_in_the_cell": {"Ge": 39, "S": 61}, "density_g_per_cm3": 2.987, "youngs_modulus_gpa": 22.207, "mean_coordination": 2.68, "mean_bond_length_angstrom": 2.255, "formation_energy_ev_per_atom": -0.245, "static_dielectric_constant": 9.009, "refractive_index": 2.319, "tauc_gap_ev": 2.195, "bulk_modulus_gpa": 16.283, "shear_modulus_gpa": 8.724, "electronic_dielectric_constant": 5.358, "hse06_gap_between_levels_at_gamma_ev": 1.972, "failures": [], "structure_from_the_learned_potential": {"cubic_cell_side_angstrom": 13.851, "positions_angstrom": {"Ge": [[2.276, 7.306, 5.609], [1.01, 6.598, 0.018], [0.302, 11.715, 9.947], [7.904, 9.698, 7.815], [6.443, 2.315, 6.328], [3.729, 1.872, 4.356], [1.304, 9.029, 13.269], [0.626, 9.009, 4.625], [1.515, 1.183, 10.651], [2.819, 5.962, 11.01], [10.866, 0.281, 6.337], [7.432, 7.529, 9.755], [7.818, 13.107, 7.545], [11.264, 3.156, 0.548], [3.711, 9.955, 4.023], [4.168, 10.33, 0.479], [10.199, 10.724, 1.932], [8.357, 7.575, 2.498], [6.46, 5.313, 11.316], [12.846, 2.874, 9.096], [8.037, 4.634, 0.681], [11.375, 10.542, 7.127], [5.146, 2.128, 11.013], [9.973, 0.608, 9.95], [0.652, 5.544, 8.462], [12.897, 8.934, 2.607], [4.681, 2.565, 1.119], [7.89, 13.58, 12.519], [6.779, 10.671, 2.562], [13.551, 8.848, 8.575], [3.942, 12.781, 9.536], [4.675, 13.599, 13.304], [13.034, 11.417, 13.706], [12.097, 0.776, 12.967], [11.308, 3.44, 4.49], [2.054, 2.458, 7.357], [12.381, 6.247, 1.815], [7.68, 4.537, 4.03], [4.171, 4.19, 4.991]], "S": [[8.549, 9.432, 9.947], [8.334, 3.456, 5.861], [10.415, 1.073, 0.576], [6.639, 3.858, 12.982], [8.875, 13.469, 5.628], [2.334, 0.833, 5.709], [5.984, 7.482, 11.454], [13.07, 6.925, 9.512], [2.164, 12.697, 11.062], [3.344, 12.382, 0.75], [1.52, 10.006, 8.911], [5.183, 11.627, 3.798], [6.465, 0.542, 0.51], [1.836, 10.916, 4.748], [13.832, 13.475, 13.776], [9.742, 8.666, 1.165], [11.854, 1.235, 4.594], [4.645, 4.431, 10.363], [4.992, 3.843, 7.053], [12.357, 12.495, 6.731], [5.868, 1.112, 4.567], [13.392, 4.151, 7.12], [11.804, 10.908, 3.395], [6.381, 10.288, 0.389], [5.651, 5.405, 3.825], [12.879, 8.878, 6.34], [2.32, 6.893, 7.823], [8.55, 1.667, 11.221], [10.041, 4.887, 13.663], [0.392, 1.058, 8.465], [7.164, 8.877, 3.807], [9.488, 9.87, 6.21], [3.556, 1.334, 9.409], [10.823, 11.452, 13.734], [6.771, 7.79, 7.64], [0.603, 10.327, 1.275], [9.277, 6.123, 3.916], [3.499, 8.885, 2.05], [10.623, 1.785, 8.079], [4.257, 8.35, 5.467], [8.067, 3.127, 2.314], [13.596, 10.104, 11.941], [12.446, 3.632, 2.389], [3.57, 1.694, 12.917], [8.516, 12.06, 2.517], [12.788, 2.865, 12.791], [11.778, 13.641, 10.992], [12.771, 6.197, 13.331], [2.69, 5.317, 13.242], [3.048, 1.451, 2.304], [2.25, 5.244, 4.723], [11.719, 9.985, 9.236], [7.035, 6.569, 1.024], [0.862, 6.515, 2.199], [1.346, 4.261, 10.124], [6.749, 1.097, 8.183], [3.325, 9.507, 12.449], [8.289, 5.485, 10.035], [9.203, 12.51, 9.188], [6.451, 11.361, 7.42], [5.605, 12.811, 11.432]]}}, "structure_relaxed_by_dft": {"cubic_cell_side_angstrom": 13.859, "positions_angstrom": {"Ge": [[2.24, 7.172, 5.513], [1.046, 6.635, 13.84], [0.203, 11.785, 9.777], [7.982, 9.829, 7.822], [6.433, 2.327, 6.387], [3.711, 1.754, 4.4], [1.248, 9.061, 13.186], [0.56, 8.852, 4.625], [1.384, 1.208, 10.623], [2.928, 6.038, 10.952], [11.27, 0.305, 6.507], [7.471, 7.659, 9.789], [8.044, 13.261, 7.449], [11.364, 3.21, 0.594], [3.657, 9.85, 3.931], [4.131, 10.312, 0.384], [10.159, 10.714, 1.902], [8.343, 7.561, 2.508], [6.526, 5.378, 11.34], [12.696, 2.923, 9.335], [8.056, 4.598, 0.704], [11.529, 10.428, 6.994], [5.137, 2.108, 10.985], [9.945, 0.88, 10.107], [0.638, 5.539, 8.583], [12.816, 8.93, 2.592], [4.754, 2.461, 1.138], [7.822, 13.418, 12.546], [6.735, 10.664, 2.528], [13.615, 8.819, 8.607], [3.861, 12.86, 9.453], [4.608, 13.575, 13.28], [13.033, 11.451, 13.687], [12.159, 0.833, 13.018], [11.41, 3.142, 4.444], [1.884, 2.385, 7.37], [12.397, 6.223, 1.839], [7.643, 4.496, 4.037], [4.116, 4.086, 4.978]], "S": [[8.592, 9.57, 9.974], [8.285, 3.511, 5.913], [10.526, 1.135, 0.671], [6.577, 3.931, 13.024], [9.098, 13.644, 5.595], [2.272, 0.743, 5.743], [6.02, 7.544, 11.501], [13.366, 7.023, 9.862], [2.058, 12.74, 10.96], [3.262, 12.339, 0.694], [1.527, 10.083, 8.858], [5.101, 11.562, 3.776], [6.404, 0.407, 0.55], [1.788, 10.765, 4.724], [0.024, 13.49, 13.789], [9.706, 8.651, 1.13], [11.994, 1.044, 4.323], [4.73, 4.462, 10.368], [4.909, 3.836, 7.053], [12.662, 12.101, 6.293], [5.869, 1.072, 4.637], [13.133, 4.31, 7.361], [11.728, 10.852, 3.416], [6.352, 10.295, 0.339], [5.561, 5.252, 3.709], [12.903, 8.525, 6.417], [2.236, 6.907, 7.748], [8.396, 1.566, 11.518], [10.061, 4.897, 13.699], [0.259, 0.998, 8.477], [7.138, 8.882, 3.793], [9.528, 9.927, 6.179], [3.483, 1.407, 9.382], [10.813, 11.531, 13.748], [6.779, 7.941, 7.682], [0.577, 10.316, 1.216], [9.228, 6.109, 3.947], [3.484, 8.829, 1.925], [10.412, 2.533, 8.747], [4.238, 8.159, 5.282], [8.109, 3.076, 2.333], [13.527, 10.156, 11.901], [12.621, 3.689, 2.358], [3.55, 1.694, 12.934], [8.474, 12.052, 2.506], [12.849, 2.926, 12.805], [11.742, 13.731, 11.073], [12.795, 6.216, 13.348], [2.796, 5.445, 13.233], [3.087, 1.365, 2.319], [2.151, 5.067, 4.718], [11.736, 9.939, 9.157], [7.017, 6.524, 1.065], [0.901, 6.586, 2.166], [1.52, 4.285, 10.17], [6.793, 1.13, 8.218], [3.288, 9.547, 12.343], [8.343, 5.601, 10.066], [9.414, 12.766, 9.146], [6.597, 11.529, 7.442], [5.503, 12.77, 11.403]]}}, "run_times": ["melt and quench on a learned NEP in LAMMPS, and an anneal on PET-MAD-S 1.6, 6 runs (100 atoms): 993 to 1,703 s each on 4 vCPUs (AMD EPYC).", "r²SCAN+rVV10 relaxation in VASP, 6 runs (100 atoms): 307 to 1,645 s each on 16 vCPUs (AMD EPYC, Intel Xeon).", "r²SCAN response to a field in VASP, 4 runs (100 atoms): 1,310 to 2,138 s each on 16 vCPUs (AMD EPYC, Intel Xeon).", "r²SCAN+rVV10 elastic constants in VASP, 6 runs (100 atoms): 597 to 1,232 s each on 16 vCPUs (AMD EPYC, Intel Xeon).", "HSE06 levels in VASP, 4 runs (100 atoms): 125 to 204 s each on 16 vCPUs (AMD EPYC, Intel Xeon).", "r²SCAN optical spectrum in VASP, 4 runs (100 atoms): 382 to 591 s each on 16 vCPUs (AMD EPYC, Intel Xeon).", "r²SCAN+rVV10 force constants in VASP, 3 runs (100 atoms): 404 to 916 s each on 16 vCPUs (AMD EPYC, Intel Xeon)."]}